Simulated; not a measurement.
{"formula": "Ca6N3HCl2", "space_group": "P-3m1", "property": "effective masses", "method": {"name": "r²SCAN without spin–orbit coupling or phonons, as the bare bands' conductivity masses, averaged over each edge's carriers at 300 K", "program": "The DFT code and BoltzTraP2 26.3.1", "known_error": "We have no test on bands as narrow as its holes', whose masses depend strongly on the functional, and whose real carriers often hop as small polarons, while in our tests the electrons' masses of 12 semiconductors were 8% off HSE06's."}, "notes": ["A carrier's mass is the harmonic mean over directions.", "The distance to the next band is the least at one k-point, among the states within 0.1 eV of the edge.", "Values are capped at 50 mₑ. A heavier mass is only rough, and the interpolation's noise can make it far too light.", "The remaining notes are on the crystal's structure and ground state.", "The gap in r²SCAN is typically 20 to 30% too narrow, by our tests."], "structure": {"cell": {"a": 3.62, "c": 18.97}, "sites": [["Ca", "2c", 0, 0, 0.2832], ["Ca", "2d", "1/3", "2/3", 0.0648], ["Ca", "2d", "1/3", "2/3", 0.5874], ["N", "1a", 0, 0, 0], ["N", "2d", "1/3", "2/3", 0.3478], ["H", "1b", 0, 0, 0.5], ["Cl", "2d", "1/3", "2/3", 0.826]], "relaxed_in": "r²SCAN", "starting_structure": "a calculated one, made by putting other elements into a structure from the Materials Project or the Crystallography Open Database and relaxing it with the learned potential PET-OMat"}, "values": {"electron_mass_mₑ": 1.0, "electron_masses_by_direction_mₑ": {"in the ab plane": 0.9, "along c": 1.5}, "electron_density_of_states_mass_mₑ": 2.1, "effective_density_of_conduction_states_at_300_K_per_cm3": 7.5e+19, "conduction_bottom_at": "L", "distance_to_the_next_conduction_band_eV": 0.11, "hole_mass_mₑ": 6.6, "hole_masses_by_direction_mₑ": {"in the ab plane": 4.5, "along c": "over 50"}, "hole_density_of_states_mass_mₑ": 25, "effective_density_of_valence_states_at_300_K_per_cm3": 3.1e+21, "valence_top_at": "L", "distance_to_the_next_valence_band_eV": 0.0}, "ground_state": {"method": "r²SCAN", "program": "dft", "energy_above_hull_meV_per_atom": 2, "magnetic_order": "none"}, "notes_on_the_results": {"notes": ["Holes, whose edge lies at L: 4.47 mₑ in the ab plane and 170 along c, with a harmonic mean of 6.62. Their density-of-states mass, with all bands and valleys, is 24.6 mₑ. At the edge's own wavevector, the next band lies 0.02 eV lower. Among the states within 0.1 eV of the edge, that vertical distance falls to zero."]}, "run_times": {"this_property": ["r²SCAN single point with band energies, 2 runs (12 atoms, 98 k-points): 7 s (bands at 1 k-point) and 18 s (bands at 38 k-points) on 4 vCPUs.", "r²SCAN single point with band energies, 4 runs (12 atoms, 98 k-points): from 5 s (bands at 195 k-points) to 10 s (bands at 320 k-points) on 16 vCPUs (AMD EPYC), summing to 29 s.", "BoltzTraP2, band interpolation and Boltzmann transport (12 atoms, 9 bands, 399 irreducible k-points): 6 s on 4 vCPUs (AMD EPYC).", "Together these used 9.8 vCPU-minutes."]}}